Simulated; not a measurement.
{"material": "amorphous Ge₃₆Te₆₄", "family": "chalcogenide glasses", "design": {"Ge": 36, "As": 0, "Sb": 0, "Si": 0, "Ga": 0, "chalcogens": {"Te": 100}}, "nominal_atomic_percent": {"Ge": 36, "Te": 64.0}, "method": "A learned potential (a NEP fitted to r²SCAN-D3) cooled 16 melts of about 400 atoms from 1400 K at 0.5 K/ps in LAMMPS. The melts were cooled under 0.1 GPa, which was then released. The densities and neighbours are the potential's, at 300 K, over the 16 that stayed amorphous. The mean coordination counts an atom's neighbours, which lie within 1.18 times the sum of the covalent radii. The neighbours are counted in the same way. The rest are means over small cells, which the potential quenched faster. r²SCAN-D3 in the DFT code relaxed the atoms without spin, in a cell whose volume the potential had set, and HSE06 was run on the result. A gap lies between a cell's highest filled and lowest empty levels at Γ. The gap without tail states leaves about four orbitals per hundred atoms out of each band. The formation energy is from the elements' crystals, with no correction. The quench is many orders of magnitude faster than any real melt's, and the glass has no hydrogen or pores, so a deposited film may be denser or lighter. This composition may crystallise or unmix when it is really melted. In tests r²SCAN-D3 lowered the potential's resting cells by 20 to 75 meV/atom, so the potential's structures are approximate.", "check_against_measurements": {"summary": "This method's density was compared with 44 bulk chalcogenide glasses. It was 5% low on average and 12% low at worst, and a change between any two was off by 4.4% (root mean square). Between like glasses of one series it did no better than keeping the volume of an atom constant. The error follows the composition, for a reason that is unchecked. Ge–As–Se glasses with at most 25% Ge and at least 60% Se were 6 to 10% too light and GeS₂ 12%, while selenides with 33 to 40% Ge were within 2%, glasses with Ga within about 3%, and tellurides 0 to 5% too light. The number density is the same quantity over the known mean mass, so it has the same errors. No deposited film was compared, and nor was any gap, formation energy or coordination number.", "properties": {"density": {"bar": "met", "least_change_taken_as_resolved": "13%"}, "number density": {"bar": "met", "least_change_taken_as_resolved": "13%"}}}, "density_g_per_cm3": {"mean": 5.384, "standard_error": 0.016}, "atoms_per_nm3": {"mean": 30.076, "standard_error": 0.09}, "mean_coordination": {"mean": 2.85, "standard_error": 0.012}, "formation_energy_ev_per_atom": {"mean": 0.048, "standard_error": 0.001}, "r2scan_gap_ev": {"mean": 0.405, "standard_error": 0.037}, "r2scan_gap_without_tail_states_ev": {"mean": 0.883, "standard_error": 0.015}, "hse06_gap_ev": {"mean": 0.624, "standard_error": 0.059}, "hse06_gap_without_tail_states_ev": {"mean": 1.187, "standard_error": 0.017}, "each_glass_density_g_per_cm3": [5.482, 5.357, 5.575, 5.334, 5.381, 5.329, 5.34, 5.419, 5.353, 5.401, 5.345, 5.37, 5.364, 5.399, 5.326, 5.373], "neighbours": {"Ge": {"Ge": {"number": 0.28, "distance_angstrom": 2.571}, "Te": {"number": 3.488, "distance_angstrom": 2.718}}, "Te": {"Ge": {"number": 1.962, "distance_angstrom": 2.718}, "Te": {"number": 0.372, "distance_angstrom": 2.894}}}, "small_cells": {"asked": 6, "relaxed": 6, "with_hse06": 6, "whose_relaxation_ended_early": 0, "with_crystalline_order": 0}, "run_times": ["a learned potential's quench at 0.5 K/ps in LAMMPS, 4 melts to a run, 4 runs (400 atoms): 4,213 to 4,802 s each on 4 vCPUs (AMD EPYC, Intel Xeon).", "a learned potential's quench of 6 small cells in LAMMPS (80 atoms): 265 s on 4 vCPUs (Intel Xeon).", "r²SCAN-D3 relaxation, 6 runs (80 to 81 atoms): 140 to 714 s each on 16 vCPUs (AMD EPYC, Intel Xeon).", "r²SCAN-D3 single point, 6 runs (80 to 81 atoms): 11 to 51 s each on 16 vCPUs (AMD EPYC, Intel Xeon).", "HSE06 single point, 6 runs (80 to 81 atoms): 29 to 112 s each on 16 vCPUs (AMD EPYC, Intel Xeon)."]}